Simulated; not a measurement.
{"series": "Zr(CH2)(CH3)Cp2* → Zr(CH3)Cp2* + CH2* (Cp is cyclopentadienyl, C5H5), on the clean faces of conductors", "what_changes": "the face", "about": "These values are gathered from the members' own records, and the series may have further members that aren't given here. A pair of members is compared in the methods that have both. The methods disagree on it if two put it in opposite orders, each by more than any stated margin, and it's otherwise too close to tell if one is within that margin. Signs are counted likewise. A percentage is null where the mean size is within the margin. Agreement between methods doesn't show that they're right.", "quantities": [{"quantity": "the reaction's energy, in eV", "methods_and_checks": ["Plane-wave PAW DFT. rev-vdW-DF2 made the structures and vibrations, from starts that learned potentials proposed, and r²SCAN+rVV10, optB88-vdW and RPBE are single points on those structures. optB88-vdW is close kin to rev-vdW-DF2, so their agreement shows little, and RPBE has no dispersion, so it binds large fragments too weakly. A star marks what is adsorbed. Each fragment is alone in its cell on a clean face, where a film that grows is crowded and rough. Energies are electronic, with no zero-point energy unless they say so. Against 9 binding energies of H, O and small molecules on Ru, Rh and Ir, derived from measurements, the mean absolute error was 0.33 eV (29% of the mean size) in rev-vdW-DF2, 0.49 (43%) in r²SCAN+rVV10, 0.33 (29%) in optB88-vdW and 0.29 (25%) in RPBE. In rev-vdW-DF2, all of them were too strong. RPBE's error is mostly that of NH₃ and two alkanes, which it binds too weakly or not at all. In rev-vdW-DF2, 7 differences between them of over 0.2 eV (0.61 on average) were 25% off, and 100% had the right sign. So rev-vdW-DF2 missed our pass mark (0.2 eV and 25%, with differences under 50% off and 85% right in sign). Trends between faces are barely tested. No measured case had a halogen, a precursor or a large ligand, or was on Mo or a compound. In all 26 whole reactions that were checked against tabulated enthalpies (of metal halides, carbonyls and RuO₄), all four methods put the way from the gaseous precursor to the film too far uphill, by a mean 1.6 to 1.9 eV a molecule (47% to 57% of the mean size). Their spread doesn't show this error, and how it's shared among the steps is unknown."], "members": [{"member": "D0₂₃-ZrAl₃(110)", "rev-vdW-DF2": -0.25, "r²SCAN+rVV10": -0.14, "optB88-vdW": -0.22, "RPBE": -0.07}, {"member": "ZrSi₂(021)", "rev-vdW-DF2": -0.02, "r²SCAN+rVV10": -0.07, "optB88-vdW": 0.12, "RPBE": 0.45}], "agreement": {"margin": 0.05, "all methods but RPBE": {"on_each_member's_sign": {"agree": 1, "disagree": 1}, "on_each_pair's_order": {"agree": 1, "disagree": 0}}, "all methods": {"on_each_member's_sign": {"agree": 1, "disagree": 1}, "on_each_pair's_order": {"agree": 1, "disagree": 0}}, "r²SCAN+rVV10 against rev-vdW-DF2": {"on_each_member's_sign": {"agree": 1, "disagree": 0, "too_close_to_tell": 1}, "on_each_pair's_order": {"agree": 1, "disagree": 0}, "mean_difference": 0.03, "mean_absolute_difference_as_percent_of_the_mean_size": 59.3, "mean_absolute_difference_in_changes_between_members_as_percent_of_their_mean_size": 69.6}, "optB88-vdW against rev-vdW-DF2": {"on_each_member's_sign": {"agree": 1, "disagree": 0, "too_close_to_tell": 1}, "on_each_pair's_order": {"agree": 1, "disagree": 0}, "mean_difference": 0.085, "mean_absolute_difference_as_percent_of_the_mean_size": 63.0, "mean_absolute_difference_in_changes_between_members_as_percent_of_their_mean_size": 47.8}, "RPBE against rev-vdW-DF2": {"on_each_member's_sign": {"agree": 1, "disagree": 0, "too_close_to_tell": 1}, "on_each_pair's_order": {"agree": 1, "disagree": 0}, "mean_difference": 0.325, "mean_absolute_difference_as_percent_of_the_mean_size": 240.7, "mean_absolute_difference_in_changes_between_members_as_percent_of_their_mean_size": 126.1}}}, {"quantity": "the barrier, as the rise from the reactants to the highest of them, the top and the products, in eV", "methods_and_checks": ["Plane-wave PAW DFT. rev-vdW-DF2 made the structures and vibrations, from starts that learned potentials proposed, and r²SCAN+rVV10, optB88-vdW and RPBE are single points on those structures. optB88-vdW is close kin to rev-vdW-DF2, so their agreement shows little, and RPBE has no dispersion, so it binds large fragments too weakly. A star marks what is adsorbed. Each fragment is alone in its cell on a clean face, where a film that grows is crowded and rough. Energies are electronic, with no zero-point energy unless they say so. Against 15 barriers of small molecules on Ru, Rh, Ir and NiAl, derived from measurements (three are those of functionals that match molecular beams, one of them RPBE), the mean absolute error was 0.41 eV (46% of the mean size) in rev-vdW-DF2, 0.50 (55%) in r²SCAN+rVV10, 0.35 (39%) in optB88-vdW and 0.16 (18%) in RPBE. On average rev-vdW-DF2 put the 7 from the gas 0.56 eV (77%) too low, the 5 splittings on the surface 0.29 eV (31%) too low and the 3 recombinations 0.28 eV (22%) too high. In rev-vdW-DF2, 29 differences between them of over 0.2 eV (0.87 on average) were 58% off, and 86% had the right sign. So rev-vdW-DF2 missed our pass mark (0.2 eV and 25%, with differences under 50% off and 85% right in sign). RPBE met it. Trends between faces are barely tested. No measured case had a halogen, a precursor or a large ligand, or was on Mo or a silicide. In all 26 whole reactions that were checked against tabulated enthalpies (of metal halides, carbonyls and RuO₄), all four methods put the way from the gaseous precursor to the film too far uphill, by a mean 1.6 to 1.9 eV a molecule (47% to 57% of the mean size). Their spread doesn't show this error, and how it's shared among the steps is unknown."], "members": [{"member": "D0₂₃-ZrAl₃(110)", "r²SCAN+rVV10": 1.11, "optB88-vdW": 1.16, "RPBE": 0.83}, {"member": "ZrSi₂(021)", "rev-vdW-DF2": 0.45, "r²SCAN+rVV10": 0.46, "optB88-vdW": 0.46, "RPBE": 0.76}]}]}